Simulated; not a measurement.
{"formula": "Be2SiO4", "space_group": "R-3", "property": "the elastic constants, and the bulk, shear and Young's moduli", "method": {"name": "small strains, starting from the crystal as relaxed in r²SCAN+rVV10", "program": "our DFT code", "run_in": "r²SCAN+rVV10", "as_run": ["Our DFT code strained the relaxed crystal, in r²SCAN+rVV10."], "in_general": "The cell is strained slightly along each independent direction, its atoms are relaxed, and the elastic constants are read from the stresses, in the ground state's own method and magnetic order. The moduli are Hill's means for a dense polycrystal at 0 K. They say how a perfect crystal gives at first, and nothing of when it yields or breaks. Our DFT code, VASP or ABINIT gives the forces and stresses, and our own scripts fit the constants to them. Outside our DFT code they also relax the atoms, and they correct VASP's stress for its cutoff."}, "notes": ["Our DFT code strained the relaxed crystal, in r²SCAN+rVV10."], "structure": {"cell": {"a": 12.444, "c": 8.229}, "sites": [["Be", "18f", 0.0157, 0.2101, 0.4156], ["Be", "18f", 0.0176, 0.2118, 0.0844], ["Si", "18f", 0.0161, 0.2116, 0.7499], ["O", "18f", 0.0002, 0.6672, 0.5834], ["O", "18f", 0.0869, 0.209, 0.5845], ["O", "18f", 0.0881, 0.2095, 0.2498], ["O", "18f", 0.088, 0.21, 0.9154]], "relaxed_in": "r²SCAN+rVV10", "starting_structure": "a measured one from the Crystallography Open Database"}, "values": {"bulk_modulus_in_GPa": 193, "shear_modulus_in_GPa": 103, "Young's_modulus_in_GPa": 263}, "notes_on_the_results": {"notes": ["Elastic constants in GPa (atoms relaxed under strains of about 1%, x along a and y in the plane of a and b): C₁₁ = 336, C₁₂ = 144, C₁₃ = 93.0, C₃₃ = 407, C₄₄ = 91.0, C₁₄ = 0.3, C₁₅ = 0.0.", "A polycrystal, by Hill's mean: bulk modulus 193 GPa, shear modulus 103 GPa, Young's modulus 263 GPa, Poisson's ratio 0.27."]}, "run_times": {"this_calculation": ["Our DFT code, r²SCAN+rVV10 relaxation in a fixed cell for the elastic constants, 5 runs (42 atoms, 4×4×4 k-mesh): from 6 s (2 steps) to 43 s (4 steps) on 16 vCPUs, summing to 1.8 min."]}}